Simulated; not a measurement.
{"series": "Capture at the (+1/0) level of defects on a site of O in α-Al₂O₃", "what_changes": "the atom that is put in", "about": "These values are gathered from the members' own records, and the series may have further members that aren't given here. A pair of members is compared in the methods that have both. The methods disagree on it if two put it in opposite orders, each by more than any stated margin, and it's otherwise too close to tell if one is within that margin. Signs are counted likewise. A percentage is null where the mean size is within the margin. Agreement between methods doesn't show that they're right.", "quantities": [{"quantity": "the level above the valence band, in eV", "methods_and_checks": ["DFT, in supercells of 120 to 224 sites, with the screened hybrid HSE06, r²SCAN with 1/ε∞ of exact exchange (DD-r²SCAN), the middle-range hybrid HISS and plain r²SCAN. Each has its own band edges and its own curves, along the line between the two charges' minima. A small v is a vacancy. HSE06's levels passed their lab check, missing 55 measured ones, mostly in Si, Ge and GaN, by 0.13 eV on average (10% of the gap), while HISS's and r²SCAN's failed it. HSE06's differences within a host missed by 0.14 eV, nearly their own mean size, its only three in oxides were about 0.4 eV too shallow, and no gate oxide or silicon nitride was checked."], "members": [{"member": "v_O", "HSE06": 4.06, "DD-r²SCAN": 5.29, "HISS": 4.83, "r²SCAN": 3.32}, {"member": "C_O", "note": "+1 is never the stable charge. Its own record has further notes.", "HSE06": 2.81, "DD-r²SCAN": 3.7, "HISS": 3.35, "r²SCAN": 1.88}, {"member": "N_O", "note": "Its own record has further notes.", "HSE06": 1.27, "DD-r²SCAN": 2.03, "HISS": 1.73, "r²SCAN": 0.31}, {"member": "F_O", "note": "0 is never the stable charge. It's outside the gap in r²SCAN.", "HSE06": 8.05, "DD-r²SCAN": 9.21, "HISS": 8.9, "r²SCAN": 7.26}, {"member": "P_O", "note": "Its own record has further notes.", "HSE06": 3.67, "DD-r²SCAN": 4.62, "HISS": 4.29, "r²SCAN": 2.74}, {"member": "S_O", "note": "+1 is never the stable charge.", "HSE06": 1.76, "DD-r²SCAN": 2.74, "HISS": 2.28, "r²SCAN": 1.1}, {"member": "As_O", "note": "Its own record has further notes.", "HSE06": 3.84, "DD-r²SCAN": 4.78, "HISS": 4.45, "r²SCAN": 2.91}, {"member": "Se_O", "note": "+1 is never the stable charge.", "HSE06": 2.35, "DD-r²SCAN": 3.32, "HISS": 2.88, "r²SCAN": 1.65}, {"member": "Br_O", "note": "0 is never the stable charge. Its own record has further notes. It's outside the gap in r²SCAN.", "HSE06": 8.0, "DD-r²SCAN": 9.1, "HISS": 8.78, "r²SCAN": 7.2}, {"member": "Te_O", "HSE06": 3.69, "DD-r²SCAN": 4.71, "HISS": 4.26, "r²SCAN": 3.0}], "agreement": {"margin": 0.03, "all methods": {"on_each_member's_sign": {"agree": 10, "disagree": 0}, "on_each_pair's_order": {"agree": 43, "disagree": 1, "too_close_to_tell": 1}}, "DD-r²SCAN against HSE06": {"on_each_member's_sign": {"agree": 10, "disagree": 0}, "on_each_pair's_order": {"agree": 44, "disagree": 0, "too_close_to_tell": 1}, "mean_difference": 1.0, "mean_absolute_difference_as_percent_of_the_mean_size": 25.3, "mean_absolute_difference_in_changes_between_members_as_percent_of_their_mean_size": 6.1}, "HISS against HSE06": {"on_each_member's_sign": {"agree": 10, "disagree": 0}, "on_each_pair's_order": {"agree": 44, "disagree": 0, "too_close_to_tell": 1}, "mean_difference": 0.625, "mean_absolute_difference_as_percent_of_the_mean_size": 15.8, "mean_absolute_difference_in_changes_between_members_as_percent_of_their_mean_size": 5.9}, "r²SCAN against HSE06": {"on_each_member's_sign": {"agree": 10, "disagree": 0}, "on_each_pair's_order": {"agree": 43, "disagree": 1, "too_close_to_tell": 1}, "mean_difference": -0.813, "mean_absolute_difference_as_percent_of_the_mean_size": 20.6, "mean_absolute_difference_in_changes_between_members_as_percent_of_their_mean_size": 5.3}}}, {"quantity": "the mean of the two charges' relaxation energies, in eV", "methods_and_checks": ["DFT, in supercells of 120 to 224 sites, with the screened hybrid HSE06, r²SCAN with 1/ε∞ of exact exchange (DD-r²SCAN), the middle-range hybrid HISS and plain r²SCAN. Each has its own band edges and its own curves, along the line between the two charges' minima. A small v is a vacancy. These missed their lab check: 20 in HSE06, mostly in GaN, were too large by 0.17 eV on average (53% of their mean), as an offset and not a factor, though changes within a host were good to 28%."], "members": [{"member": "v_O", "HSE06": 1.66, "DD-r²SCAN": 1.71, "HISS": 1.75, "r²SCAN": 1.61}, {"member": "C_O", "note": "+1 is never the stable charge. Its own record has further notes.", "HSE06": 3.42, "DD-r²SCAN": 3.64, "HISS": 3.76}, {"member": "N_O", "note": "Its own record has further notes.", "HSE06": 3.47, "DD-r²SCAN": 3.82, "HISS": 3.99, "r²SCAN": 2.84}, {"member": "F_O", "note": "0 is never the stable charge. HSE06's, DD-r²SCAN's, HISS's and r²SCAN's rest on an extended curve."}, {"member": "P_O", "note": "Its own record has further notes.", "HSE06": 2.55, "HISS": 2.79, "r²SCAN": 2.41}, {"member": "S_O", "note": "+1 is never the stable charge.", "HSE06": 1.19, "DD-r²SCAN": 1.29, "HISS": 1.3, "r²SCAN": 1.09}, {"member": "As_O", "note": "Its own record has further notes.", "HSE06": 2.08, "DD-r²SCAN": 2.28, "HISS": 2.29, "r²SCAN": 1.97}, {"member": "Se_O", "note": "+1 is never the stable charge.", "HSE06": 1.18, "DD-r²SCAN": 1.26, "HISS": 1.27, "r²SCAN": 1.11}, {"member": "Br_O", "note": "0 is never the stable charge. Its own record has further notes. HSE06's, DD-r²SCAN's, HISS's and r²SCAN's rest on an extended curve."}, {"member": "Te_O", "HSE06": 1.34, "DD-r²SCAN": 1.42, "HISS": 1.44, "r²SCAN": 1.29}]}, {"quantity": "the classical barrier to capturing an electron, in eV, where the level is in the gap and the curves give one under 2.5", "methods_and_checks": ["DFT, in supercells of 120 to 224 sites, with the screened hybrid HSE06, r²SCAN with 1/ε∞ of exact exchange (DD-r²SCAN), the middle-range hybrid HISS and plain r²SCAN. Each has its own band edges and its own curves, along the line between the two charges' minima. A small v is a vacancy. These missed their lab check: half of 16 in HSE06 were 0.12 to 2.3 eV where the measured activation energy is under 0.09, so a high one doesn't show that the real capture is slow."], "members": [{"member": "v_O"}, {"member": "C_O", "note": "+1 is never the stable charge. Its own record has further notes. HSE06's, HISS's and r²SCAN's rest on an extended curve.", "HSE06": 0.0, "HISS": 0.01, "r²SCAN": 0.02}, {"member": "N_O", "note": "Its own record has further notes. HSE06's, DD-r²SCAN's and HISS's rest on an extended curve."}, {"member": "F_O", "note": "0 is never the stable charge. HSE06's, DD-r²SCAN's and HISS's rest on an extended curve."}, {"member": "P_O", "note": "Its own record has further notes. r²SCAN's rests on an extended curve."}, {"member": "S_O", "note": "+1 is never the stable charge. HSE06's is over 2.5."}, {"member": "As_O", "note": "Its own record has further notes."}, {"member": "Se_O", "note": "+1 is never the stable charge. HSE06's is over 2.5."}, {"member": "Br_O", "note": "0 is never the stable charge. Its own record has further notes. HSE06's, DD-r²SCAN's and HISS's rest on an extended curve."}, {"member": "Te_O"}]}, {"quantity": "the classical barrier to capturing a hole, in eV, where the level is in the gap and the curves give one under 2.5", "methods_and_checks": ["DFT, in supercells of 120 to 224 sites, with the screened hybrid HSE06, r²SCAN with 1/ε∞ of exact exchange (DD-r²SCAN), the middle-range hybrid HISS and plain r²SCAN. Each has its own band edges and its own curves, along the line between the two charges' minima. A small v is a vacancy. These missed their lab check: half of 16 in HSE06 were 0.12 to 2.3 eV where the measured activation energy is under 0.09, so a high one doesn't show that the real capture is slow."], "members": [{"member": "v_O"}, {"member": "C_O", "note": "+1 is never the stable charge. Its own record has further notes. HSE06's is not found, as the level stops moving.", "r²SCAN": 0.07}, {"member": "N_O", "note": "Its own record has further notes.", "DD-r²SCAN": 0.01}, {"member": "F_O", "note": "0 is never the stable charge. HSE06's is over 2.5."}, {"member": "P_O", "note": "Its own record has further notes. HSE06's is not found, as the level stops moving."}, {"member": "S_O", "note": "+1 is never the stable charge. r²SCAN's rests on an extended curve.", "r²SCAN": 0.0}, {"member": "As_O", "note": "Its own record has further notes. HSE06's is not found, as the level stops moving."}, {"member": "Se_O", "note": "+1 is never the stable charge."}, {"member": "Br_O", "note": "0 is never the stable charge. Its own record has further notes. HSE06's is over 2.5."}, {"member": "Te_O", "note": "HSE06's and HISS's rest on an extended curve."}]}]}